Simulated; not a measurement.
{"property": "core-level binding energies and their shifts (XPS)", "surface": "hydroxylated anatase TiO₂(001), with 4.7 terminal OH per nm²", "species": "What this step leaves on the surface.", "step": "First ligand exchange, on hydroxylated anatase TiO₂(001), with 4.7 terminal OH per nm²: AlCl₃ monomer binds at O–H and loses Cl as HCl", "equation": "O–H* + AlCl₃ → O–AlCl₂* + HCl", "notation": "A star marks what is bound to the surface. AlCl₃ arrives as a monomer. Such compounds can form dimers or chains, and the energies leave out what it takes to part those.", "molecules": ["AlCl₃, aluminium trichloride", "HCl, hydrogen chloride"], "structure_from": "r²SCAN+rVV10 in our DFT code relaxed it, after a search with a learned potential. In that functional the step's energy is -1.63 eV, where a negative one is downhill. That doesn't show that the step occurs, and the product may have lower forms.", "series": ["Core levels after a step on several surfaces: AlCl₃ monomer binds at X–H and loses Cl as HCl, changing the surface", "Core levels after a step on hydroxylated anatase TiO₂(001), with 4.7 terminal OH per nm²: MCl₃ binds at O–H and loses Cl as HCl, changing the central atom M", "Core levels after a step on hydroxylated anatase TiO₂(001), with 4.7 terminal OH per nm²: AlL₃ binds at O–H and loses L as HL, changing the ligand L"], "slab": "The slab was cut from the bulk crystal, with 4 trilayers, of which the lowest 2 are held. Split water has opened every third row of its Ti–O–Ti bridges, at places that were sought with the learned potential PET-MAD and ranked in r²SCAN+rVV10. Its back has the same ending, which is held too. Here its cell has 78 O, 36 Ti, 11 H, Al and 2 Cl in all, on 1.28 nm², which makes 0.78 of the added species per nm². The spacing of the opened rows is this cell's, and the slab leaves out the real clean face's reconstruction. One OH in six gives no hydrogen bond.", "definition": "A binding energy is the energy that takes one electron out of that atom's core shell, with the other electrons relaxed and the nuclei held, as in the main line of an X-ray photoelectron spectrum (XPS). It counts from the clean face's vacuum level, with the substrate's own lines held where they are on the clean face, as spectra are aligned in practice. A measured spectrum counts from the sample's Fermi level, and so lies several eV lower, so it's the distances between the lines here, the substrate's included, that compare with one. A shift is this line less the other, so that a positive one is a higher binding energy. Its initial-state part is the change in the depth of the shell's Kohn–Sham level without a hole, and its final-state part is the rest, which is negative where the hole is better screened. Satellites, multiplets and vibrations are left out.", "method": "Plane-wave PAW DFT in VASP 6.6.1, in r²SCAN, HSE06 and PBEsol, all on that one structure, with a cutoff of 450 eV, real-space projectors, Gaussian smearing of 0.05 eV, a shifted 2×2 mesh, and the Coulomb kernel cut off across the vacuum. The PAW files are O, Ti_sv, H, Al_GW and Cl_GW. Each energy is the difference of two self-consistent total energies, with and without the hole (ΔSCF). The hole is spherical and has no spin, and the rest of the core is frozen. The runs have no spin. The electron leaves the slab. Our own classical correction turns the thin slab, with a hole in every cell, into a thick solid with one hole. It treats the hole as a charge in a layered dielectric (after Komsa and Pasquarello, Phys. Rev. Lett. 110, 095505, 2013), whose permittivity is the slab's own answer to a field in r²SCAN. With a hole the bands' fillings are held, with few or no empty bands, so VASP's warnings of too few bands and of their order are expected. The energy is minimised until a step gains under 3 meV, or for at most 16 steps (twice, if those still gain over 30), in PBEsol from the ground state's orbitals, and then in each other functional from the last one's. That aims at the state which grows out of the ground state, though where the hole pulls an empty level down, electrons can drift into it. HSE06 took one point of that mesh, plus r²SCAN's change from there to the whole mesh. Charges are Bader's, from critic2, and count the hole's own. They're only a rough guide to a shift, since a hole makes its atom's basin swell, and the border between two atoms of one element moves easily. So a species' gain of Bader electrons overstates what the hole draws from the slab, most of all where its atom is bonded to the surface. A bond here is a distance within about 0.4 Å of the sum of two covalent radii. For H that is 0.3 Å, so a line's fragment may be named without an H that bridges to the surface.", "scale": "The calculation gives only differences, so each functional is made to match one measured line of each element, which no shift depends on: Al 2p3/2 at 72.7 eV from the Fermi level in aluminium (as given by Preobrajenski et al., 2021), with HSE06 made to match r²SCAN on AlCl3 gas instead; Cl 2p3/2 at 207.39 eV in HCl gas (as given by Beach, 1985); O 1s at 539.9 eV in H2O gas (as given by Ozaki et al., 2016); Ti 2p3/2 at 453.8 eV from the Fermi level in titanium (as given by the X-Ray Data Booklet), with HSE06 made to match r²SCAN on TiCl4 gas instead. ", "known_errors": "Our lab check was on OH, water and small molecules on oxides, half of them on TiO₂. r²SCAN missed 14 measured shifts between two lines of one element in one sample by 0.30 eV on average, or 11% of their mean size (HSE06 by 0.31 eV and PBEsol by 0.29 eV), and by 1.1 at most, and had the right sign in 14 of the 14 of 0.2 eV or more. It missed 4 distances between lines of unlike elements by 0.34 eV on average, or 0.16% (HSE06 by 0.26 eV and PBEsol by 0.53 eV), and by 0.5 at most. That met our own marks. It had no case like this one, with such a species on this sort of substrate, so these values' errors may be larger. The scale of Al and Ti is set in a metallic crystal, and carries over to other materials less well. On such scales r²SCAN's binding energies of gases were off from measurements by -0.1 to +0.1 eV for Sn, -1.2 to -0.3 eV for Ti, -1.1 to -0.3 eV for Cr, +0.3 to +0.4 eV for Fe and +0.2 to +0.9 eV for Co (at most 0.3%), and no other element was tested. A distance between such a line and another element's has that error too, and shifts between like compounds should be surer. On the molecules by which we chose the PAW files, r²SCAN's shifts differed on average from those of all-electron PySCF, whose whole core relaxes, by 0.15 eV for Al (6%; 6 molecules; 0.09 eV in the final-state part alone), 0.09 eV for Cl (3%; 7 molecules; 0.03 eV in the final-state part alone), 0.03 eV for O (2%; 8 molecules; 0.05 eV in the final-state part alone) and 0.09 eV for Ti (3%; 3 molecules; 0.10 eV in the final-state part alone). In tests on a few insulators and semiconductors, a line moved by 0.03 eV on average and 0.16 at most with the holes twice as far apart, at the same coverage (21 holes, in PBEsol); by 0.03 eV on average and 0.10 at most with a thicker slab (9 holes, in PBEsol); by 0.01 eV on average and 0.08 at most with a finer k-mesh (15 holes, in PBEsol); by 0.03 eV on average and 0.13 at most with a cutoff of 600 eV and exact projectors (9 holes, in r²SCAN). Between our thin slabs of one compound, the distance of the substrate's own lines from each other varies by up to about 0.4 eV (0.7 in SrTiO₃). No shift of a surface species from a free molecule was checked against measurements, and such a one also has the error of the face's vacuum level. The lines are for this coverage, and include the field of the species in the other cells. In three PBEsol tests outside metals, a quarter of the coverage moved a line by 0.14 to 0.37 eV, or 14 to 27% of the species' change to the vacuum level. A line also depends on its structure: bonds 0.02 Å shorter moved one molecule's Hf 4f by 0.22 eV.", "substrate": {"about": "Its own lines are of a hole on one atom near the clean slab's middle, which is only 5 Å under its outermost atoms, moved by their initial-state shifts to the mean of that element's atoms there.", "binding_energy_eV": {"Ti 2p3/2": {"r²SCAN": 463.5, "HSE06": 463.84, "PBEsol": 463.03}, "O 1s": {"r²SCAN": 535.65, "HSE06": 535.76, "PBEsol": 535.69}}, "standard_deviation_of_those_atoms'_levels_in_r²SCAN_eV": {"Ti": 0.06, "O": 0.12}, "electronic_permittivity_in_the_slab's_middle_in_r²SCAN": 5.7, "change_of_the_vacuum_level_from_the_clean_face's_in_r²SCAN_eV": 0.57}, "lines": [{"line": "Al 2p3/2", "atom": "Al1", "which_is": "Al in AlCl2, bonded to 2 Cl, and to 2 O of the surface", "atoms_like_it_with_itself": 1, "bond_lengths_ang": {"Cl": [2.12, 2.13], "surface O": [1.73, 1.81]}, "height_over_the_clean_face's_outermost_heavy_atom_ang": 1.0, "binding_energy_eV": {"r²SCAN": 79.91, "HSE06": 79.9, "PBEsol": 79.69}, "shifts": [{"from": "free AlCl3's Al bonded to 3 Cl", "eV": {"r²SCAN": -2.73, "HSE06": -2.74, "PBEsol": -2.72}, "initial-state_part_in_r²SCAN_eV": -1.45, "final-state_part_in_r²SCAN_eV": -1.28}], "in_r²SCAN": {"bader_charge_without_and_with_the_hole_e": [2.44, 2.78], "species'_gain_of_bader_electrons_with_the_hole": 0.28, "correction_for_the_hole's_images_already_included_eV": 2.75}}, {"line": "Cl 2p3/2", "atom": "Cl2", "which_is": "Cl in AlCl2, bonded to Al", "atoms_like_it_with_itself": 2, "bond_lengths_ang": {"Al": [2.13]}, "hydrogen_bonds": ["accepted from O, 2.29 Å from the H"], "height_over_the_clean_face's_outermost_heavy_atom_ang": 2.3, "binding_energy_eV": {"r²SCAN": 204.43, "HSE06": 204.43, "PBEsol": 204.46}, "shifts": [{"from": "free AlCl3's Cl bonded to Al", "eV": {"r²SCAN": -2.0, "HSE06": -2.0, "PBEsol": -1.98}, "initial-state_part_in_r²SCAN_eV": -0.8, "final-state_part_in_r²SCAN_eV": -1.2}], "in_r²SCAN": {"bader_charge_without_and_with_the_hole_e": [-0.79, 0.04], "species'_gain_of_bader_electrons_with_the_hole": 0.14, "range_of_the_like_atoms'_initial-state_shifts_from_this_one_eV": [0.0, 0.07], "correction_for_the_hole's_images_already_included_eV": 2.91}}, {"line": "O 1s", "atom": "O3", "which_is": "surface O bonded to H and Ti, and to Al of the species", "atoms_like_it_with_itself": 1, "bond_lengths_ang": {"H": [0.99], "Ti": [1.97], "species Al": [1.81]}, "hydrogen_bonds": ["donated to O, 1.87 Å from the H"], "height_over_the_clean_face's_outermost_heavy_atom_ang": 0.0, "binding_energy_eV": {"r²SCAN": 537.8, "HSE06": 537.86, "PBEsol": 537.72}, "shifts": [{"from": "the substrate's own line", "eV": {"r²SCAN": 2.14, "HSE06": 2.11, "PBEsol": 2.03}, "initial-state_part_in_r²SCAN_eV": 0.59, "final-state_part_in_r²SCAN_eV": 1.55}], "in_r²SCAN": {"bader_charge_without_and_with_the_hole_e": [-1.42, -0.89], "correction_for_the_hole's_images_already_included_eV": 2.55}}, {"line": "O 1s", "atom": "O4", "which_is": "surface O bonded to Ti, and to Al of the species", "atoms_like_it_with_itself": 1, "bond_lengths_ang": {"Ti": [1.74], "species Al": [1.73]}, "height_over_the_clean_face's_outermost_heavy_atom_ang": -0.2, "binding_energy_eV": {"r²SCAN": 535.66, "HSE06": 535.69, "PBEsol": 535.72}, "shifts": [{"from": "the substrate's own line", "eV": {"r²SCAN": 0.01, "HSE06": -0.07, "PBEsol": 0.03}, "initial-state_part_in_r²SCAN_eV": -0.68, "final-state_part_in_r²SCAN_eV": 0.69}], "in_r²SCAN": {"bader_charge_without_and_with_the_hole_e": [-1.27, -0.77], "correction_for_the_hole's_images_already_included_eV": 2.49}}], "agreement_of_the_functionals": {"shifts_whose_sign_they_agree_on": 3, "shifts_whose_sign_they_disagree_on": 0, "other_shifts_within_0.1_eV_of_zero_in_one_or_more": 1, "their_mean_span": "0.06 eV, or 4% of the shifts' mean size"}, "clean_face's_top_atoms'_binding_energies_in_r²SCAN_eV": ["O bonded to H and Ti, 0.1 Å deep: 536.17", "O bonded to H and Ti, 0.1 Å deep: 536.97", "O bonded to 2 Ti, 0.9 Å deep: 535.73", "O bonded to 3 Ti, 1.9 Å deep: 535.79", "O bonded to 3 Ti, 3.5 Å deep: 535.63"], "structure": {"about": "In Å, with z along the outward normal. The atoms with lines are numbered, and the rest of the species and the slab's nearest atoms follow.", "cell_ang": [[11.325, 0.0, 0.0], [0.0, 11.325, 0.0], [0.0, 0.0, 24.0]], "atoms": ["Al1 0.00 0.00 0.00", "Cl2 -1.62 -0.60 1.24", "O3 -0.56 1.41 -0.99", "O4 0.28 -1.17 -1.25", "Cl 1.71 0.64 1.10", "H -1.55 1.47 -0.96", "Ti 0.13 -2.28 -2.57", "Ti 0.07 2.38 -2.58", "H 3.24 1.38 -0.29", "H -3.11 -1.36 -0.33", "O -1.80 2.29 -3.07", "O 2.01 -2.23 -3.08", "O -3.40 1.36 -1.14", "O -1.78 -2.09 -3.02", "O 0.14 4.03 -2.00", "O 0.07 -3.99 -1.92", "O 3.90 1.31 -1.01", "O -3.67 -1.19 -1.11", "O 1.93 2.00 -2.90", "H -3.60 0.38 -1.08", "H 3.96 -0.24 -1.07", "O 0.11 -1.80 -4.55"]}, "run_times": ["the ground state of a slab in VASP, in PBEsol and then r²SCAN, with its answer to a field (128 atoms): 1,331 s on 16 vCPUs (AMD EPYC).", "the ground state of a slab in VASP, in PBEsol and then r²SCAN and then HSE06 (128 atoms): 2,915 s on 16 vCPUs (AMD EPYC).", "a core hole of a slab in VASP, in PBEsol and then r²SCAN, 4 runs (128 atoms): 556 to 1,113 s each on 16 vCPUs (AMD EPYC, Intel Xeon).", "a core hole of a slab in VASP, in PBEsol and then r²SCAN and then HSE06, 4 runs (128 atoms): 1,653 to 3,276 s each on 16 vCPUs (AMD EPYC, Intel Xeon)."]}